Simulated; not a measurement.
{"formula": "Fe3Cu", "space_group": "Cmmm", "property": "magnetic moments under pressure", "method": {"name": "r²SCAN, from cells of slightly less and more volume with the shape and atoms relaxed, at 0 K", "program": "dft", "known_error": "In our tests of r²SCAN on three strongly magnetic metals, the net moment's fall with pressure was within 12% of the measured one in two of them, but three times too small in YFe₂, and in 29 crystals whose d ln m/d ln V was 1 or more, another meta-GGA found no magnetic order in half, and typically differed by a factor of two in the rest."}, "notes": ["The remaining notes are on the crystal's structure and ground state.", "r²SCAN puts the magnetic metals Cr, Fe and Co too low in energy beside many of their compounds, so one that has been made can seem unstable, most of all where that element is among its competing phases.", "r²SCAN can give a metal moments that are too large, or that the real one lacks, and can choose the wrong order."], "caution": "The crystal's structure or ground state is in some doubt; see the notes after the results.", "values": {"log_moment_slope_with_log_volume": 0.49, "hydrostatic_bulk_modulus_GPa": 169}, "structure": {"cell": {"a": 2.896, "b": 3.981, "c": 8.133}, "sites": [["Fe", "2a", 0, 0, 0], ["Fe", "4l", 0, 0.5, 0.2478], ["Cu", "2d", 0, 0, 0.5]], "relaxed_in": "r²SCAN", "starting_structure": "a calculated one from the Alexandria database"}, "ground_state": {"method": "r²SCAN", "program": "dft", "energy_above_hull_meV_per_atom": 50, "magnetic_order": "ferromagnetic"}, "notes_on_the_results": {"notes": ["With 2% less and more volume (steps of 0.02 in ln V), and the shape and atoms relaxed, in the same magnetic order, the pressure changes by +3.56 and −3.22 GPa, which is a bulk modulus of 169 GPa. Each 1% of volume changes a by 0.38%, b by 0.29% and c by 0.33%.", "The integral of the spin density's size, which is 2.29 μB per atom, changes by −0.99% when squeezed and by +0.99% when stretched, so d ln m/d ln V is 0.49. The net moment changes by −0.063 and +0.065 μB per formula unit.", "The remaining notes are on the crystal's structure and ground state.", "Learned potentials relaxed some other structures of this formula and put them higher, and DFT didn't calculate them, so one may still be lower."]}, "run_times": {"this_property": ["r²SCAN relaxation in a fixed cell, 8 runs (4 atoms, 4,232 k-points, spin-polarised): from 26 s (1 step) to 53 s (3 steps) on 16 vCPUs (Intel Xeon), summing to 4.7 min."]}}